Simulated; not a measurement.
{"material": "amorphous Ge₅₂Si₂₅La₂₃ oxide", "family": "optical oxide films and glasses", "design": {"base": "Ge", "second": "Si", "second_percent": 25, "third": "La", "third_percent": 23, "fourth": null, "fourth_percent": 0}, "nominal_atomic_percent": {"Ge": 18.02, "La": 7.97, "O": 65.34, "Si": 8.67}, "method": "One cell of this glass, which learned potentials quenched from the melt and DFT then relaxed. One cell's values scatter about the glass's. Springs kept the hot anions from pairing. So fast a quench leaves more disorder than a real glass has, and the composition may really crystallise or unmix. VASP then calculated the cells in r²SCAN+rVV10 at one k-point, without spin. A cell counts as relaxed if no force is over 0.15 eV/Å. A learned potential proposes how the ions follow a strain or a field, and directions in which it slides are pinned. That can leave one cell's modulus a fifth too high. The moduli are Voigt's averages, an upper bound. Neighbours are counted within 1.32 times the cation's usual distance to its three nearest anions, and their means are over the cations. The mean bond length averages each kind of bond's median. The formation energy is from the elements' crystals and molecules, whose runs had their own cutoff and k-meshes, with no correction. The electrons' responses are plain r²SCAN's. The spectrum is of independent electrons on a finer mesh, with the empty bands raised by HSE06's shift. Tauc's line is fitted where α is 30,000 to 200,000 per cm, and no gap is given where it ends well below the cells' lowest transitions. The index is at 633 nm, from ε∞ in a finite field, with that spectrum's dispersion.", "check_against_measurements": {"summary": "Against measurements on dense films and bulk glasses of oxides and oxynitrides, this method's mean error, and its root-mean-square error in a change, were: density 1% low and 5% (45 cases); Young's modulus 18% low and 21% (29 cases); index 1% high and 3% (34 cases); dielectric constant κ 3% low and 37% (76 cases); Tauc gap 13% low and 23% (31 cases, and 1 with no value). Over amorphous materials of all sorts, they were 1% high and 2% for 50 bond lengths, and 1% high and 13% for 53 coordination numbers. No formation energy or thermal conductivity was compared.", "properties": {"density": {"bar": "met", "least_change_taken_as_resolved": "12%"}, "Young's modulus": {"bar": "missed, with an error in a change of 21% (23% among films), against a bar of 11% and 64% for predicting no change", "least_change_taken_as_resolved": "26%"}, "refractive index": {"bar": "missed, with an error in a change of 4.1% among films, against a bar of 3.5% and 19% for predicting no change", "least_change_taken_as_resolved": "7%"}, "dielectric constant κ": {"bar": "missed, with an error in a change of 37% (45% among films), against a bar of 15% and 90% for predicting no change", "least_change_taken_as_resolved": "57%"}, "Tauc gap": {"bar": "missed, with an error in a change of 23%, against a bar of 9% and 39% for predicting no change", "least_change_taken_as_resolved": "26%"}, "mean bond length": {"bar": "missed, with an error in a change of 2.7% among films, against a bar of 2% and 22% for predicting no change", "least_change_taken_as_resolved": "4%"}, "mean coordination number": {"bar": "missed, with an error in a change of 13% (15% among films), against a bar of 10% and 69% for predicting no change", "least_change_taken_as_resolved": "17%"}}}, "atoms_in_the_cell": {"Ge": 18, "La": 8, "O": 66, "Si": 9}, "density_g_per_cm3": 4.094, "youngs_modulus_gpa": 68.721, "mean_coordination": 4.8, "mean_bond_length_angstrom": 1.984, "formation_energy_ev_per_atom": -2.515, "bulk_modulus_gpa": 48.904, "shear_modulus_gpa": 27.145, "failures": [], "structure_from_the_learned_potential": {"cubic_cell_side_angstrom": 11.463, "positions_angstrom": {"Ge": [[3.742, 1.53, 7.888], [8.47, 3.887, 2.973], [3.904, 7.659, 11.162], [1.628, 8.449, 1.436], [6.2, 3.328, 8.511], [10.547, 4.102, 7.57], [5.102, 11.248, 3.413], [4.866, 7.507, 4.253], [4.841, 0.895, 0.442], [9.305, 10.11, 7.006], [2.505, 9.304, 4.303], [2.388, 4.364, 7.8], [10.957, 1.461, 0.203], [3.993, 2.009, 5.016], [5.294, 9.86, 10.224], [7.014, 9.26, 5.155], [0.532, 8.745, 6.682], [7.201, 8.424, 8.307]], "La": [[10.369, 8.575, 3.163], [7.048, 9.189, 1.591], [8.447, 0.343, 9.631], [1.549, 10.546, 9.861], [0.327, 2.17, 4.498], [0.332, 4.947, 2.346], [8.183, 1.643, 5.922], [8.027, 6.148, 5.157]], "O": [[2.347, 6.725, 11.049], [5.872, 9.523, 8.542], [2.778, 4.552, 9.465], [7.825, 3.742, 4.579], [5.172, 11.122, 1.669], [0.452, 9.161, 8.309], [4.227, 3.741, 4.959], [7.12, 6.151, 0.27], [9.609, 5.378, 0.196], [5.535, 8.514, 11.41], [0.728, 7.096, 6.101], [10.255, 2.764, 6.536], [7.986, 1.162, 2.343], [6.599, 10.449, 3.784], [7.805, 10.536, 6.095], [1.355, 1.489, 0.172], [2.848, 0.192, 8.337], [2.399, 1.476, 4.802], [3.483, 5.388, 6.9], [0.614, 4.672, 4.8], [10.335, 6.487, 4.291], [6.349, 1.703, 0.121], [4.804, 6.236, 10.49], [9.867, 4.073, 9.195], [8.901, 1.762, 11.448], [8.115, 8.309, 4.169], [9.168, 10.338, 2.317], [10.135, 3.449, 3.007], [4.32, 11.386, 10.573], [10.38, 9.203, 5.955], [7.476, 7.951, 6.643], [5.782, 7.591, 2.832], [3.66, 10.555, 4.023], [10.72, 0.961, 1.894], [0.908, 9.482, 0.301], [10.957, 3.254, 0.124], [3.122, 7.648, 4.273], [5.95, 4.283, 6.999], [1.518, 2.871, 2.487], [2.55, 2.726, 7.283], [0.386, 5.328, 10.389], [7.47, 2.188, 8.163], [9.736, 0.721, 4.277], [4.764, 2.449, 9.017], [0.713, 4.745, 7.619], [0.553, 7.156, 1.952], [5.345, 8.767, 5.405], [3.602, 8.99, 9.988], [10.766, 0.374, 10.331], [5.416, 6.036, 5.158], [6.924, 10.51, 10.814], [9.611, 0.273, 7.462], [7.145, 6.962, 9.231], [5.193, 1.465, 3.831], [1.315, 9.395, 3.023], [10.018, 5.493, 6.563], [1.7, 9.7, 5.787], [6.629, 4.457, 9.762], [8.419, 5.644, 2.604], [2.163, 4.181, 0.491], [8.716, 9.379, 8.535], [7.506, 3.515, 1.563], [3.728, 2.078, 1.046], [4.816, 1.388, 6.471], [3.354, 8.21, 1.357], [8.961, 7.752, 1.31]], "Si": [[6.377, 5.981, 10.3], [7.675, 2.022, 0.986], [9.411, 0.404, 2.714], [2.184, 2.593, 1.044], [11.279, 5.902, 5.481], [8.514, 6.237, 1.054], [10.508, 4.481, 10.645], [1.98, 5.216, 10.69], [4.738, 4.828, 6.027]]}}, "structure_relaxed_by_dft": {"cubic_cell_side_angstrom": 11.477, "positions_angstrom": {"Ge": [[3.735, 1.522, 7.907], [8.479, 3.892, 2.972], [3.912, 7.664, 11.181], [1.628, 8.461, 1.448], [6.199, 3.32, 8.532], [10.555, 4.123, 7.579], [5.109, 11.263, 3.414], [4.885, 7.502, 4.256], [4.846, 0.901, 0.437], [9.321, 10.122, 7.009], [2.523, 9.304, 4.324], [2.392, 4.367, 7.801], [10.969, 1.469, 0.212], [3.995, 2.012, 5.026], [5.298, 9.871, 10.236], [7.027, 9.271, 5.154], [0.538, 8.752, 6.694], [7.205, 8.424, 8.308]], "La": [[10.377, 8.588, 3.158], [7.063, 9.199, 1.599], [8.468, 0.328, 9.645], [1.527, 10.553, 9.877], [0.324, 2.197, 4.518], [0.33, 4.954, 2.33], [8.18, 1.655, 5.94], [8.045, 6.162, 5.14]], "O": [[2.362, 6.724, 11.046], [5.874, 9.525, 8.551], [2.768, 4.528, 9.477], [7.832, 3.749, 4.582], [5.18, 11.139, 1.664], [0.427, 9.183, 8.321], [4.243, 3.746, 4.968], [7.135, 6.159, 0.268], [9.633, 5.396, 0.213], [5.537, 8.527, 11.433], [0.735, 7.104, 6.108], [10.245, 2.78, 6.548], [7.995, 1.178, 2.348], [6.609, 10.459, 3.781], [7.819, 10.552, 6.097], [1.352, 1.498, 0.188], [2.817, 0.195, 8.358], [2.399, 1.474, 4.798], [3.502, 5.393, 6.919], [0.614, 4.675, 4.81], [10.358, 6.504, 4.285], [6.358, 1.711, 0.12], [4.817, 6.246, 10.498], [9.869, 4.112, 9.208], [8.922, 1.752, 11.463], [8.141, 8.326, 4.161], [9.176, 10.364, 2.339], [10.149, 3.465, 3.013], [4.337, 11.408, 10.573], [10.408, 9.225, 5.947], [7.481, 7.961, 6.637], [5.808, 7.579, 2.836], [3.656, 10.571, 4.009], [10.726, 0.974, 1.906], [0.92, 9.523, 0.327], [10.965, 3.266, 0.118], [3.137, 7.644, 4.284], [5.965, 4.272, 7.013], [1.519, 2.884, 2.499], [2.556, 2.727, 7.278], [0.389, 5.338, 10.41], [7.469, 2.172, 8.183], [9.74, 0.753, 4.293], [4.757, 2.447, 9.039], [0.713, 4.754, 7.62], [0.534, 7.163, 1.931], [5.35, 8.781, 5.4], [3.599, 9.008, 10.018], [10.788, 0.372, 10.349], [5.44, 6.039, 5.178], [6.938, 10.52, 10.824], [9.62, 0.275, 7.477], [7.165, 6.963, 9.243], [5.206, 1.466, 3.843], [1.318, 9.379, 3.05], [10.03, 5.514, 6.56], [1.722, 9.706, 5.812], [6.642, 4.456, 9.777], [8.44, 5.655, 2.603], [2.166, 4.183, 0.491], [8.725, 9.376, 8.534], [7.535, 3.528, 1.544], [3.736, 2.085, 1.058], [4.814, 1.381, 6.487], [3.354, 8.191, 1.371], [8.971, 7.771, 1.308]], "Si": [[6.39, 5.982, 10.311], [7.688, 2.028, 0.979], [9.418, 0.421, 2.731], [2.19, 2.6, 1.056], [11.296, 5.915, 5.481], [8.528, 6.252, 1.057], [10.518, 4.502, 10.661], [1.986, 5.215, 10.7], [4.756, 4.831, 6.042]]}}, "run_times": ["melt and quench on the learned potential PET-MAD-S 1.6 (with VASP's single points, to correct its pressure), 6 runs (98 to 101 atoms): 8,982 to 15,636 s each on 4 vCPUs (AMD EPYC, Intel Xeon).", "r²SCAN+rVV10 relaxation in VASP, 6 runs (98 to 101 atoms): 632 to 3,000 s each on 16 vCPUs (AMD EPYC, Intel Xeon).", "r²SCAN response to a field in VASP, 4 runs (98 to 101 atoms): 2,299 to 5,054 s each on 16 vCPUs (AMD EPYC, Intel Xeon).", "r²SCAN+rVV10 force constants in VASP, 4 runs (98 to 101 atoms): 1,823 to 2,235 s each on 16 vCPUs (AMD EPYC, Intel Xeon).", "r²SCAN+rVV10 elastic constants in VASP, 6 runs (98 to 101 atoms): 2,272 to 6,021 s each on 16 vCPUs (AMD EPYC, Intel Xeon).", "HSE06 levels in VASP, 4 runs (98 to 101 atoms): 452 to 561 s each on 16 vCPUs (AMD EPYC, Intel Xeon).", "r²SCAN optical spectrum in VASP, 4 runs (98 to 101 atoms): 707 to 1,950 s each on 16 vCPUs (AMD EPYC, Intel Xeon).", "r²SCAN response to a field in VASP (again, by damped steps, as the Born charges had missed their sum rule) (98 atoms): 2,429 s on 16 vCPUs (Intel Xeon)."]}